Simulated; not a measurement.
{"formula": "Bi4Ta2O11", "space_group": "P-1", "property": "point defect", "of": {"defect": "Pb on Bi's site", "site": ["Bi", "2i", 0.0679, 0.0488, 0.3169]}, "method": {"name": "r²SCAN supercell at one k-point, searched from several starting structures in PBEsol, relaxed in VASP, given its energies by single points in our DFT code, corrected for its size, and set against HSE06's band edges", "program": "VASP 6.6.1 for the supercells' structures, with our DFT code for their energies, our DFT code for the band edges and the permittivity, and pydefect 0.10.1 for the correction", "known_error": "Twenty-four acceptors' levels were 0.26 eV from measured ones on average, and mostly too deep; formation energies were 0.5 eV off for Schottky and Frenkel pairs, nearly all in halides, and a like calculation of neutral oxygen vacancies was 0.8 eV off. All those tests but the oxygen vacancies' had VASP's energies for the supercells, and not our DFT code's. The cells weren't relaxed again in our DFT code, which would usually change the energies only slightly."}, "notes": ["Spin–orbit coupling is left out, and could move a level in the 6p shell of Pb by half an eV or more, though hardly one in its 6s shell.", "Only the nearest neighbours are listed, so longer bonds may be left out. In such a compound of Bi and Ta, HSE06's gap may be too wide as well as too narrow, and the levels' depths err with it. The edges' error also passes into the formation energies of charged states, and of those with a shallow or localised carrier.", "The remaining notes are on the crystal's structure and ground state.", "With spin–orbit coupling a gap in r²SCAN is usually too narrow, so it needn't be nearer the real one than the gap without."], "caution": "Some of these results are doubtful; see the notes after them.", "values": {"host_band_gap_eV": 4.06, "stable_charges": null, "transition_levels": [{"charges": "0/-1", "above_valence_band_eV": null, "below_conduction_band_eV": null}], "formation_energy_with_fermi_level_at_valence_band_top_eV": {"0": null, "-1": 1.88}, "formation_energy_with_fermi_level_in_mid_gap_eV": -0.15, "growth_for_these_energies": {"favours_the_defect": "most", "chemical_potentials_from_elements_at_0_K_eV": {"Pb": -1.47, "Bi": -1.59}, "in_equilibrium_with": ["O₂ gas at 1000 K and 1 bar", "solid Bi₃TaO₇ (structure by analogy)", "solid Pb₁₄Ta₁₀O₃₉ (structure by analogy)"]}}, "structure": {"cell": {"a": 6.613, "b": 7.668, "c": 9.942, "alpha": 79.01, "beta": 89.57, "gamma": 89.87}, "sites": [["Bi", "2i", 0.0679, 0.0488, 0.3169], ["Bi", "2i", 0.1096, 0.5459, 0.3317], ["Bi", "2i", 0.2491, 0.8732, 0.023], ["Bi", "2i", 0.2644, 0.3749, 0.0196], ["Ta", "2i", 0.4105, 0.2024, 0.6906], ["Ta", "2i", 0.4155, 0.703, 0.6865], ["O", "2i", 0.0408, 0.0875, 0.1049], ["O", "2i", 0.0947, 0.6131, 0.118], ["O", "2i", 0.1316, 0.2576, 0.651], ["O", "2i", 0.1315, 0.6565, 0.673], ["O", "2i", 0.2832, 0.2691, 0.2623], ["O", "2i", 0.2862, 0.8542, 0.2629], ["O", "2i", 0.3428, 0.9464, 0.713], ["O", "2i", 0.3884, 0.1754, 0.8947], ["O", "2i", 0.4123, 0.6335, 0.9014], ["O", "2i", 0.4821, 0.4537, 0.685], ["O", "2i", 0.4941, 0.7823, 0.4998]], "relaxed_in": "r²SCAN", "starting_structure": "a calculated one from the Materials Project"}, "ground_state": {"method": "r²SCAN", "program": "our DFT code", "energy_above_hull_meV_per_atom": 0, "magnetic_order": "none"}, "notes_on_the_results": {"notes": ["Charges from +1 to −1 were calculated, in a supercell of 68 atoms whose images lie 10.1 Å apart. There, at one mean-value k-point, away from Γ, VASP relaxed nine defect structures with PBEsol, and then, with r²SCAN, the best at each charge that the defect held. A relaxation stops, often at its first step in the second functional, once it is predicted to gain under 4 meV more in the first or 8 meV in the second, and that gain is counted. One that runs out of steps may have up to 50 meV left. The size correction (after Kumagai and Oba) uses a static permittivity of 33 to 89 by axis. Of three sites it is on the one that is lowest at a charge of −1, by 0.17 and 0.26 eV in PBEsol. Its other charges were started only there, and on another site its levels may differ. Of the four sites that Bi has, only three were calculated.", "Aligned by the mean electrostatic potential, HSE06's valence-band top lies 0.52 eV below r²SCAN's, and its conduction-band bottom 0.25 eV above r²SCAN's, whose gap is 3.29 eV with the supercell's settings. These values leave out spin–orbit coupling, which narrows the ground state's gap by 0.38 eV. Unless it is said below, a deep level stays put while those edges move, so its depth changes by that edge's shift.", "The formation energies and levels are from single points in our DFT code with r²SCAN, at the same k-point, on the structures that VASP relaxed: the perfect cell's and the defect's at charges of +1 and −1. The elements' energies are our DFT code's too, as the chemical potentials are. The structures, the spins, the orbitals that decide which states count and the trapped hole's binding are VASP's. So are r²SCAN's own gap and band edges above.", "The level (0/−1) isn't settled: at a charge of 0, the search for a trapped hole found only one that has at most a quarter of its orbital on any one atom, and whose depth this method can't give. Such a carrier can still be a small polaron that one atom shares with its neighbours. By r²SCAN or r²SCAN+rVV10, with the self-interaction taken out, most that we examined had over two thirds of their orbital on seven atoms.", "At a charge of −1, it has 5 O at 2.28 to 2.73 Å, where Bi had 5 O at 2.08 to 2.66 Å. At a charge of +1, it has 6 O at 2.32 to 2.77 Å, where Bi had 6 O at 2.08 to 2.73 Å.", "These further numbers aren't settled. At a charge of 0 the search for a trapped hole found one that is bound by 0.64 eV, but only 22% of it lies on its leading atom. The distortion that traps the hole costs 0.79 eV, so that its light would peak at 2.62 eV.", "At a charge of +1, but for the move of the valence-band top to HSE06's, holes are bound hardly more deeply than in the perfect crystal, if at all, and may lie on the host. So that charge isn't counted. Whether a charge more positive than 0 is stable isn't known, since that turns on an energy that this method can't give.", "These numbers aren't settled, and are only for information. The charges that came out stable are +1 and −1. With the Fermi level at the valence-band top, the formation energy came out at 0.13 eV at a charge of +1 and 1.86 eV or less at 0. A bound isn't a run's energy, but that of the next charge with a weakly bound carrier added. Counted from the valence-band top, the runs put the level (+1/−1) at 0.88 eV.", "O₂ is taken as no richer than at 1000 K and 1 bar, and all else is at 0 K. With the Fermi level less than 2.18 eV below the conduction-band bottom its energy is below zero, so it would form until it had pushed the Fermi level back.", "The remaining notes are on the crystal's structure and ground state.", "The ground state's band edges weren't searched for again with spin–orbit coupling, so its gap with that may be too wide.", "Without spin–orbit coupling, a wide gap in r²SCAN of an oxide of Bi is typically within about 10% of the measured edge of absorption."]}, "run_times": {"this_property": ["Our DFT code, r²SCAN single point (34 atoms, 18 k-points): 9 s on 16 vCPUs (AMD EPYC).", "Our DFT code, r²SCAN single point, 3 runs (68 atoms, 1 k-point): from 46 s (charged cell) to 55 s on 4 vCPUs (Intel Xeon), summing to 2.5 min.", "Our DFT code, HSE06 single point with band energies (34 atoms, 18 k-points, bands at 2 k-points): 4.4 min on 16 vCPUs (AMD EPYC).", "Our DFT code, r²SCAN single point with band energies (34 atoms, 48 k-points, bands at 4 k-points): 16 s on 16 vCPUs (AMD EPYC).", "Our DFT code, r²SCAN DFPT Γ-point phonons, permittivity and Born charges with their ground state (34 atoms, 18 k-points, further k-points of its own for the field's response): 2.5 min on 16 vCPUs (AMD EPYC).", "pydefect, finite-size charge corrections, 17 runs: 2 to 5 s each on 4 vCPUs, summing to 49 s.", "Its runs, timed or not, include those on the perfect crystal, and any on an element, but not those behind its hull of competing phases."]}}